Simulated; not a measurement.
{"formula": "AlGe", "space_group": "Cm", "property": "electric field gradients and quadrupole couplings", "method": {"name": "r²SCAN", "program": "dft", "known_error": "In our tests on 74 crystals, 83 quadrupole couplings of various elements lay typically 10% from the measured ones, and within 25% four times in five, though small ones can be far off."}, "notes": ["The gradients are for atoms at rest. Vzz is the tensor's principal value of largest size. A coupling is the size of eQVzz/h, for the isotope's tabulated quadrupole moment Q (Stone, IAEA, INDC(NDS)-0833, 2021). A site's number counts its element's sites in the structure's order."], "caution": "Some of these results are doubtful; see the notes after them.", "values": {"sites": {"Al1": {"Vzz_1e21_V_per_m2": -1.56, "asymmetry": 0.44, "Vzz_axis": "at 34° to its shortest bond (to Ge)", "isotope": "27Al", "quadrupole_coupling_size_MHz": 5.52, "highest_NQR_line_MHz": 1.6}, "Al2": {"Vzz_1e21_V_per_m2": 1.98, "asymmetry": 0.42, "Vzz_axis": "along b", "isotope": "27Al", "quadrupole_coupling_size_MHz": 7.01, "highest_NQR_line_MHz": 2.03}, "Ge1": {"Vzz_1e21_V_per_m2": 16.0, "asymmetry": 0.44, "isotope": "73Ge", "quadrupole_coupling_size_MHz": 75.7, "highest_NQR_line_MHz": 12.4}, "Ge2": {"Vzz_1e21_V_per_m2": 12.3, "asymmetry": 0.31, "isotope": "73Ge", "quadrupole_coupling_size_MHz": 58.4, "highest_NQR_line_MHz": 9.66}}}, "structure": {"cell": {"a": 7.966, "b": 2.996, "c": 7.961, "beta": 118.74}, "sites": [["Al", "2a", 0, 0, 0], ["Al", "2a", 0.0398, 0, 0.4798], ["Ge", "2a", 0.1961, 0, 0.8349], ["Ge", "2a", 0.6822, 0, 0.314]], "relaxed_in": "r²SCAN", "starting_structure": "a calculated one from the Alexandria database"}, "ground_state": {"method": "r²SCAN", "program": "dft", "energy_above_hull_meV_per_atom": 92, "magnetic_order": "none"}, "notes_on_the_results": {"notes": ["By Löwdin's projections, Al1's p orbital along the axis of Vzz holds 0.64 electrons, and the two across it 0.59 each on average; Al2's p orbital along the axis of Vzz holds 0.57 electrons, and the two across it 0.63 each on average. These counts move charge from anions to cations, so they compare only between sites with like neighbours, and to about 0.03 electron. In our tests an imbalance of under 0.2 electron followed the gradient poorly.", "At Ge1 and Ge2, a coarser mesh of k-points may change the gradient by up to a quarter, or by 0.04 × 10²¹ V/m² where it is small."]}, "run_times": {"this_property": ["r²SCAN single point with electric field gradients, 2 runs (4 atoms): 19 s (4,704 k-points) and 43 s (13,440 k-points) on 16 vCPUs (AMD EPYC).", "r²SCAN single point (4 atoms, 2,688 k-points): 16 s on 16 vCPUs (AMD EPYC).", "Together these used 21 vCPU-minutes."]}}